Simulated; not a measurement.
{"formula": "Na2Ca3B5O8(SO4)2(OH)2Cl", "space_group": "C2/c", "property": "point defect", "of": {"defect": "Si on B's site", "site": ["B", "8f", 0.1658, 0.0137, 0.8175]}, "method": {"name": "DD-RSH-CAM supercell at one k-point, with the atoms held where r²SCAN left them after a search in PBEsol, and corrected for its size", "program": "VASP 6.6.1, with our DFT code for the band gap and the permittivities, and pydefect 0.10.1 for the correction", "known_error": "Seventeen donors' levels were 0.19 eV from measured ones on average, but the six deeper than 0.1 eV were 0.4 off and the worst 1.7."}, "notes": ["Only the nearest neighbours are listed, so longer bonds may be left out.", "In our tests on nine oxides of Zn, Cd or main-group metals, DD-RSH-CAM's gap was always wider than the measured one, by 0.7 eV on average. So this gap may be too wide, and levels may lie nearer one edge or both than is given.", "The remaining notes are on the crystal's structure and ground state.", "The gap in r²SCAN is typically 20 to 30% too narrow, by our tests."], "caution": "Some of these results are doubtful; see the notes after them.", "values": {"host_band_gap_eV": 10.04, "stable_charges": [1, -1], "transition_levels": [{"charges": "+1/-1", "above_valence_band_eV": 7.54, "below_conduction_band_eV": 2.51}]}, "structure": {"cell": {"a": 10.088, "b": 7.825, "c": 18.704, "beta": 92.82}, "sites": [["Na", "8f", 0.157, 0.2775, 0.0764], ["Ca", "4e", 0, 0.3928, 0.25], ["Ca", "8f", 0.0879, 0.2595, 0.5975], ["H", "8f", 0.1523, 0.0551, 0.423], ["B", "4e", 0, 0.8067, 0.25], ["B", "8f", 0.1658, 0.0137, 0.8175], ["B", "8f", 0.2397, 0.2694, 0.7496], ["S", "8f", 0.1376, 0.477, 0.4223], ["Cl", "4a", 0, 0, 0], ["O", "8f", 0.0128, 0.4548, 0.3759], ["O", "8f", 0.0397, 0.1017, 0.8151], ["O", "8f", 0.1105, 0.3114, 0.7297], ["O", "8f", 0.1352, 0.345, 0.9499], ["O", "8f", 0.1383, 0.3542, 0.4809], ["O", "8f", 0.154, 0.1425, 0.2725], ["O", "8f", 0.22, 0.0338, 0.3891], ["O", "8f", 0.2291, 0.3709, 0.2096], ["O", "8f", 0.2471, 0.0446, 0.6223]], "relaxed_in": "r²SCAN", "starting_structure": "a calculated one from the Materials Project"}, "ground_state": {"method": "r²SCAN", "program": "our DFT code", "energy_above_hull_meV_per_atom": 0, "magnetic_order": "none"}, "notes_on_the_results": {"notes": ["Charges from +1 to −1 were calculated, in a supercell of 198 atoms whose images lie 10.1 Å apart. There, at one mean-value k-point, away from Γ, VASP relaxed 14 defect structures with PBEsol, and then, with r²SCAN, the best at each charge that the defect held. A relaxation stops, often at its first step in the second functional, once it is predicted to gain under 4 meV more in the first or 8 meV in the second, and that gain is counted. One that runs out of steps may have up to 50 meV left. The size correction (after Kumagai and Oba) uses a static permittivity of 6.8 to 7.9 by axis. Of three sites it is on the one that is lowest at a charge of +1, by 0.24 and 1.43 eV in PBEsol. Its other charges were started only there, and on another site its levels may differ.", "VASP then ran DD-RSH-CAM on three of the defect's structures and on the perfect cell, with the atoms held. Those are the states that were stable in r²SCAN or might become so, and the hybrid hasn't tested any other charge. The valence-band top is the perfect cell's highest level, moved by r²SCAN's step from its k-point to the true top, and the gap of 10.0 eV is DD-RSH-CAM's by our DFT code. DD-RSH-CAM's share of exact exchange falls from 100% at short range to 39% at long range, which is the inverse of the crystal's electronic permittivity, and is half way between at 0.3 Å.", "As the Fermi level rises through the gap, the defect's charge goes from +1 to −1. (+1/−1) lies 7.54 eV above the valence-band top and 2.51 eV below the conduction-band bottom. It takes more than one electron at once (negative U), and there the charge 0 lies 0.46 eV higher.", "Counting from the valence-band top, the study from r²SCAN's energies, in HSE06's gap of 7.5 eV, has (+1/−1) at 5.62 eV. That puts (+1/−1) 1.89 eV below HSE06's conduction-band bottom.", "At a charge of +1, it has 4 O at 1.60 to 1.64 Å, where B had 4 O at 1.45 to 1.50 Å. At a charge of −1, it has 3 O at 1.68 to 1.75 Å, where B had 4 O at 1.45 to 1.50 Å (of which 1 O is now 3.10 Å away), and lies 1.3 Å off the site.", "At a charge of −1, DD-RSH-CAM leaves a force of 0.8 eV/Å, net of any in the perfect cell, on an atom, so that state might gain up to some tenths of an eV by relaxing."]}, "run_times": {"this_property": ["Our DFT code, r²SCAN DFPT permittivity and Born charges with their ground state (66 atoms, 16 k-points, further k-points of its own for the field's response): 95 s on 16 vCPUs (Intel Xeon).", "Our DFT code, RPA@r²SCAN dielectric matrix at one q-point with its ground state (66 atoms, 2 k-points, 3,076 empty bands, 100 eV screening cutoff): 4.9 min on 16 vCPUs (Intel Xeon).", "Our DFT code, DD-RSH-CAM single point (66 atoms, 9 k-points): 6.3 min on 16 vCPUs (Intel Xeon).", "Our DFT code, DD-RSH-CAM's screened stand-in single point with band energies (66 atoms, 9 k-points, bands at 1 k-point): 5.8 min on 16 vCPUs (Intel Xeon).", "Our DFT code, r²SCAN single point (66 atoms, 16 k-points): 10 s on 16 vCPUs (AMD EPYC).", "Our DFT code, HSE06 single point with band energies (66 atoms, 9 k-points, bands at 1 k-point): 3.3 min on 16 vCPUs (AMD EPYC).", "Our DFT code, r²SCAN single point with band energies (66 atoms, 30 k-points, bands at 4 k-points): 13 s on 16 vCPUs (AMD EPYC).", "Our DFT code, r²SCAN DFPT Γ-point phonons, permittivity and Born charges with their ground state (66 atoms, 16 k-points, further k-points of its own for the field's response): 4.1 min on 16 vCPUs (AMD EPYC).", "pydefect, finite-size charge corrections, 16 runs: 2 to 5 s each on 4 vCPUs, summing to 52 s.", "Its runs, timed or not, include those on the perfect crystal, and the semilocal search for the defect's structures."]}}